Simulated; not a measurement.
{"material": "amorphous SiO₂/largely crystalline HfO₂ with an oxide layer of 75% Nb and 25% Sr", "family": "dipole layers between amorphous silica and largely crystalline hafnia", "design": {"dopant": "Sr", "codopant": "Nb", "share": 75}, "added_cations_1e14_per_cm2": {"Nb": 5.44, "Sr": 1.81}, "method": "Learned potentials made this structure. NEP89 quenched the two films, and PET-MAD relaxed them, and then, with every mass set to 25 u, melted the middle of the stack at 5000 K, held it at 3200 K for 4.5 ps, cooled it to 1400 K in 9 ps and then to 100 K, and relaxed it. r²SCAN at 500 eV (PAW, Γ point, dipole correction) then relaxed it for up to 12 steps, towards 0.12 eV/Å. Atoms tagged 0 stayed where the potentials put them, and those tagged 2 moved as one body. The undoped stacks' and crystalline oxides' values were calculated beforehand in the DFT code, with the same PAW files. A threshold shift is the vacuum step of a blank, which is the same stack with a layer of HfO₂, less this stack's.", "check_against_measurements": "This method missed its check: for six elements, differences between mean shifts were 0.32 V off, where 0.25 was allowed and predicting no change gives 0.44. That supports a large change's direction, and not its size. The other quantities are unchecked. No measured shift was compared for Nb. Measured with Sr alone, in other stacks: the most negative of five caps of unknown dose (Kirsch et al., Applied Physics Letters, 2008), whose shifts were 0.25 to 0.6 V in size (Sivasubramani et al., VLSI Symposium 2007).", "limits": "There is no silicon channel, gate metal or fixed charge, and the layer was put at the interface by hand. The potentials have no explicit long-range electrostatics. PET-MAD's energies favour large dipoles more than r²SCAN's do, so it probably exaggerates differences between layers. The slab's free faces can set its gap. The melt's height is fixed by an assumed volume for each oxide, which the added thickness mostly repeats.", "note": "This is one small glass. Its step scatters from glass to glass by 0.6 to 1.2 V, depending on the layer, so only the mean of many is a prediction. A state's shares are as the DFT code divides it among the atoms, and another division would give other shares.", "zero_of_the_shifts": "The blank only adds HfO₂ to HfO₂, which should shift nothing, yet its vacuum step lies 0.26 ± 0.05 V from that of the stack with no layer, for an unknown cause. So the zero of these shifts is unsure by about that much, and those from the blank were mostly more negative than the measured ones.", "threshold_shift_of_all_cells_V": {"mean": -0.516, "standard_error": 0.071, "cells": 128, "mean_from_the_stack_with_no_layer": -0.252}, "r2SCAN": {"vacuum_step_hafnia_less_silica_eV": 0.577, "slab_gap_eV": 2.903, "highest_filled_state_shares": {"O": 0.95, "Si": 0.0, "Hf": 0.02, "Nb": 0.02, "Sr": 0.01}, "lowest_empty_state_shares": {"O": 0.33, "Si": 0.01, "Hf": 0.02, "Nb": 0.64, "Sr": 0.0}, "threshold_shift_V": -1.994, "largest_force_left_eV_per_angstrom": 0.112, "dopants": {"Nb": {"effective_coordination_number": 4.55, "oxygen_bond_angstrom": 1.917, "share_of_its_oxygens_on_Si": 0.35, "share_of_its_oxygens_on_Hf": 0.42}, "Sr": {"effective_coordination_number": 4.04, "oxygen_bond_angstrom": 2.46, "share_of_its_oxygens_on_Si": 0.44, "share_of_its_oxygens_on_Hf": 0.33}}, "Si_O_Si_bridges": 43, "oxygens_on_one_Si": 10, "O_O_bonds": 0}, "structure_from_the_learned_potentials": {"cell_angstrom": [10.5, 10.5, 30.0], "elements": "O O O O O O Si O O O O O Si Si O O Si O O Si O O Si Si O O O Si O Si Si O O O O O Si O O O Si O O Si Si Si O Si Si Si Si Si O O Si Si O O O O O Si O O Si O O O O O O O Hf O Hf Hf O Hf Hf Hf O Hf O O O O O O O Hf Hf O Hf Hf O O O O Hf O O O Hf O O O O Hf O O O O O Hf O O O Hf Hf Hf O Hf O O O Hf Hf O O O O O O O O O O Hf Hf O O O Hf O Nb O O O O Nb O Nb O O O O Nb O O Nb Sr Sr O O O O O O Nb", "tags": "1101110100001111010000111111010101100110101000101111100111111001100000012111212122221221212121112122112121121112211121111222212211221222212111221111111111111111111111111", "positions_angstrom": [[7.833, 6.97, 12.698], [2.082, 3.464, 14.729], [5.738, 10.232, 6.462], [5.292, 6.805, 13.909], [2.633, 6.19, 13.658], [3.96, 0.268, 11.013], [6.43, 6.566, 7.69], [1.732, 7.874, 11.984], [1.25, 0.537, 7.575], [0.655, 1.933, 5.455], [3.642, 8.702, 6.9], [6.142, 5.999, 9.212], [4.977, 4.13, 11.653], [4.978, 6.613, 10.201], [10.042, 1.344, 9.242], [4.215, 2.769, 11.322], [0.728, 7.141, 8.091], [2.194, 1.68, 9.667], [9.621, 7.134, 5.545], [8.644, 1.46, 8.43], [10.139, 5.967, 7.849], [3.02, 0.403, 5.782], [4.1, 5.657, 14.1], [10.177, 4.166, 12.224], [10.381, 6.944, 13.747], [9.231, 3.909, 10.917], [10.197, 9.286, 11.006], [1.274, 6.602, 12.875], [0.461, 9.756, 5.35], [6.29, 7.592, 12.9], [0.999, 1.764, 8.612], [4.251, 5.352, 10.856], [2.16, 6.698, 7.439], [0.774, 7.313, 9.675], [6.533, 4.065, 11.179], [4.944, 6.432, 6.976], [1.363, 0.512, 5.959], [7.708, 2.462, 9.332], [6.694, 3.348, 15.905], [7.773, 0.113, 8.203], [3.091, 0.289, 9.663], [8.379, 9.39, 6.033], [8.006, 6.21, 15.148], [7.14, 9.61, 7.09], [4.124, 10.233, 6.84], [3.674, 7.267, 7.611], [7.167, 4.546, 18.688], [10.28, 2.947, 6.44], [1.071, 8.606, 10.675], [0.523, 1.086, 16.374], [1.471, 2.286, 13.84], [7.812, 3.099, 10.83], [1.496, 4.91, 17.247], [0.056, 8.493, 7.496], [9.87, 8.713, 6.043], [3.95, 1.409, 12.157], [0.42, 2.834, 12.718], [0.645, 1.208, 14.769], [4.733, 4.447, 13.207], [9.454, 0.823, 16.869], [0.771, 5.34, 11.952], [9.252, 5.818, 6.492], [8.962, 2.128, 6.978], [5.703, 7.531, 11.349], [8.888, 6.243, 13.79], [9.746, 4.379, 5.849], [3.961, 7.389, 9.206], [6.796, 8.162, 7.754], [7.65, 5.815, 6.898], [4.055, 0.388, 8.333], [0.745, 3.134, 7.755], [2.138, 9.496, 9.799], [5.224, 6.734, 23.12], [0.099, 5.016, 19.27], [5.455, 0.48, 18.815], [8.716, 5.948, 19.452], [5.223, 2.85, 24.594], [6.907, 8.51, 20.534], [3.473, 4.146, 24.224], [1.873, 0.32, 19.485], [1.724, 2.85, 24.596], [6.975, 9.397, 24.221], [10.474, 0.367, 22.835], [6.973, 2.896, 22.639], [7.185, 9.813, 18.911], [5.226, 8.102, 24.591], [5.223, 0.042, 24.646], [10.256, 7.475, 18.976], [3.471, 2.895, 22.639], [1.554, 6.5, 18.652], [3.474, 9.396, 24.221], [8.676, 9.628, 20.851], [6.971, 4.146, 24.224], [0.215, 3.465, 20.687], [5.07, 9.552, 20.318], [3.556, 1.407, 19.058], [3.474, 0.368, 22.832], [3.574, 6.709, 19.027], [8.721, 6.732, 23.122], [10.477, 8.146, 22.635], [1.644, 7.074, 20.847], [8.655, 1.779, 21.014], [10.474, 9.394, 24.222], [1.608, 1.808, 20.905], [3.475, 5.618, 22.834], [2.463, 8.941, 18.9], [5.376, 1.777, 20.865], [1.723, 6.732, 23.119], [7.107, 1.889, 18.862], [3.75, 8.784, 15.28], [5.309, 4.332, 20.572], [8.724, 8.101, 24.592], [8.723, 0.043, 24.65], [7.044, 3.147, 20.48], [6.516, 0.602, 16.737], [7.173, 9.983, 11.207], [10.474, 2.894, 22.642], [8.71, 0.606, 19.385], [10.481, 8.611, 20.625], [3.646, 3.088, 20.309], [1.822, 9.647, 21.092], [5.225, 1.483, 23.121], [3.475, 8.145, 22.637], [1.723, 5.292, 24.647], [5.223, 5.292, 24.648], [5.317, 5.718, 19.088], [1.723, 1.482, 23.123], [8.725, 2.851, 24.596], [6.985, 7.083, 19.13], [4.552, 9.574, 17.629], [8.72, 5.292, 24.65], [6.972, 5.618, 22.834], [2.051, 4.253, 20.532], [6.977, 8.147, 22.636], [1.723, 8.1, 24.59], [6.976, 0.37, 22.833], [1.724, 0.041, 24.649], [3.46, 8.197, 20.545], [10.472, 4.146, 24.225], [7.768, 1.973, 11.979], [5.226, 7.032, 20.965], [8.748, 7.142, 21.063], [8.725, 1.483, 23.124], [10.471, 5.618, 22.836], [7.773, 1.688, 16.035], [10.062, 2.581, 18.955], [4.026, 5.098, 15.603], [9.099, 3.329, 16.314], [3.97, 2.135, 16.299], [7.402, 4.965, 16.592], [8.712, 4.39, 20.795], [2.861, 9.039, 16.793], [1.551, 10.492, 16.986], [5.988, 6.062, 17.0], [7.967, 0.892, 14.398], [1.187, 2.467, 16.991], [6.976, 0.388, 12.714], [9.113, 5.532, 17.399], [2.614, 1.452, 13.029], [10.398, 3.91, 17.573], [8.382, 8.165, 10.322], [6.096, 8.563, 16.064], [1.873, 7.471, 16.899], [9.134, 4.706, 13.355], [3.975, 4.066, 18.361], [5.26, 1.077, 13.056], [6.527, 9.037, 13.586], [0.002, 10.251, 19.238], [3.138, 3.625, 16.488]]}, "structure_after_r2SCAN": {"cell_angstrom": [10.5, 10.5, 30.0], "elements": "O O O O O O Si O O O O O Si Si O O Si O O Si O O Si Si O O O Si O Si Si O O O O O Si O O O Si O O Si Si Si O Si Si Si Si Si O O Si Si O O O O O Si O O Si O O O O O O O Hf O Hf Hf O Hf Hf Hf O Hf O O O O O O O Hf Hf O Hf Hf O O O O Hf O O O Hf O O O O Hf O O O O O Hf O O O Hf Hf Hf O Hf O O O Hf Hf O O O O O O O O O O Hf Hf O O O Hf O Nb O O O O Nb O Nb O O O O Nb O O Nb Sr Sr O O O O O O Nb", "tags": "1101110100001111010000111111010101100110101000101111100111111001100000012111212122221221212121112122112121121112211121111222212211221222212111221111111111111111111111111", "positions_angstrom": [[7.975, 6.954, 12.665], [2.309, 3.46, 14.819], [5.738, 10.232, 6.462], [5.444, 6.703, 13.797], [2.77, 6.141, 13.651], [3.995, 0.253, 11.0], [6.43, 6.566, 7.69], [1.906, 7.807, 11.922], [1.25, 0.537, 7.575], [0.655, 1.933, 5.455], [3.642, 8.702, 6.9], [6.142, 5.999, 9.212], [5.1, 4.122, 11.637], [5.006, 6.631, 10.211], [10.048, 1.315, 9.226], [4.439, 2.722, 11.24], [0.728, 7.141, 8.091], [2.199, 1.679, 9.66], [9.621, 7.134, 5.545], [8.644, 1.46, 8.43], [10.139, 5.967, 7.849], [3.02, 0.403, 5.782], [4.244, 5.603, 14.089], [10.307, 4.151, 12.236], [10.542, 6.94, 13.705], [9.365, 3.856, 10.93], [10.32, 9.282, 11.119], [1.426, 6.562, 12.849], [0.461, 9.756, 5.35], [6.421, 7.56, 12.857], [0.999, 1.764, 8.612], [4.326, 5.356, 10.887], [2.16, 6.698, 7.439], [0.752, 7.336, 9.67], [6.666, 4.14, 11.176], [4.944, 6.432, 6.976], [1.363, 0.512, 5.959], [7.752, 2.486, 9.34], [7.082, 3.386, 15.931], [7.773, 0.113, 8.203], [3.106, 0.295, 9.672], [8.379, 9.39, 6.033], [8.225, 6.292, 15.17], [7.14, 9.61, 7.09], [4.124, 10.233, 6.84], [3.674, 7.267, 7.611], [7.497, 4.616, 18.719], [10.28, 2.947, 6.44], [1.159, 8.589, 10.699], [0.856, 1.019, 16.378], [1.676, 2.334, 13.882], [7.906, 3.115, 10.847], [1.795, 4.847, 17.324], [0.056, 8.493, 7.496], [9.87, 8.713, 6.043], [4.115, 1.404, 12.131], [0.591, 2.867, 12.777], [0.859, 1.241, 14.776], [4.794, 4.346, 13.194], [9.774, 0.819, 16.856], [0.894, 5.322, 11.913], [9.252, 5.818, 6.492], [8.962, 2.128, 6.978], [5.812, 7.547, 11.302], [9.038, 6.258, 13.782], [9.746, 4.379, 5.849], [3.961, 7.389, 9.206], [6.796, 8.162, 7.754], [7.65, 5.815, 6.898], [4.055, 0.388, 8.333], [0.745, 3.134, 7.755], [2.171, 9.486, 9.769], [5.607, 6.995, 23.217], [0.31, 4.963, 19.282], [5.798, 0.525, 18.79], [9.067, 6.072, 19.508], [5.606, 3.111, 24.69], [7.3, 8.649, 20.602], [3.857, 4.407, 24.32], [2.214, 0.519, 19.598], [2.107, 3.112, 24.693], [7.358, 9.658, 24.318], [10.857, 0.628, 22.932], [7.357, 3.158, 22.736], [7.585, 9.899, 18.945], [5.609, 8.363, 24.688], [5.607, 0.304, 24.742], [10.713, 7.413, 19.147], [3.855, 3.156, 22.736], [1.976, 6.263, 19.024], [3.857, 9.658, 24.318], [9.067, 9.807, 20.928], [7.355, 4.407, 24.32], [0.428, 3.514, 20.728], [5.497, 9.746, 20.384], [3.958, 1.563, 19.164], [3.857, 0.63, 22.928], [3.959, 6.854, 19.252], [9.105, 6.994, 23.218], [10.86, 8.408, 22.732], [2.05, 7.252, 20.977], [9.126, 1.99, 21.087], [10.857, 9.655, 24.319], [2.007, 2.047, 20.988], [3.858, 5.88, 22.931], [3.095, 9.326, 18.999], [5.679, 2.044, 21.069], [2.106, 6.994, 23.216], [7.406, 1.949, 19.061], [4.091, 8.477, 15.453], [5.644, 4.524, 20.605], [9.107, 8.362, 24.689], [9.106, 0.304, 24.747], [7.343, 3.282, 20.59], [6.963, 0.752, 16.796], [7.365, 9.978, 11.187], [10.858, 3.155, 22.738], [9.076, 0.72, 19.458], [10.848, 8.731, 20.684], [3.991, 3.249, 20.38], [2.149, 9.826, 21.159], [5.608, 1.744, 23.218], [3.858, 8.407, 22.734], [2.107, 5.553, 24.743], [5.606, 5.554, 24.745], [5.68, 5.871, 19.122], [2.107, 1.744, 23.22], [9.108, 3.113, 24.693], [7.348, 7.19, 19.172], [5.025, 9.659, 17.551], [9.103, 5.553, 24.746], [7.356, 5.88, 22.93], [2.338, 4.485, 20.39], [7.36, 8.408, 22.733], [2.106, 8.362, 24.687], [7.359, 0.632, 22.93], [2.108, 0.303, 24.746], [3.872, 8.415, 20.643], [10.856, 4.408, 24.322], [7.833, 1.99, 11.981], [5.649, 7.266, 21.073], [9.097, 7.316, 21.118], [9.109, 1.745, 23.221], [10.855, 5.88, 22.932], [8.186, 1.708, 15.939], [10.366, 2.564, 18.978], [4.273, 5.095, 15.603], [9.504, 3.33, 16.235], [4.33, 2.174, 16.373], [7.701, 5.003, 16.675], [9.014, 4.554, 20.878], [3.225, 8.948, 16.94], [1.834, 10.31, 16.779], [6.276, 6.118, 17.038], [8.222, 0.78, 14.328], [1.538, 2.338, 17.113], [7.145, 0.352, 12.711], [9.428, 5.543, 17.402], [2.804, 1.534, 13.018], [10.711, 3.885, 17.576], [8.538, 8.138, 10.356], [6.478, 8.54, 16.066], [2.329, 7.401, 17.337], [9.259, 4.714, 13.349], [4.266, 4.215, 18.395], [5.406, 1.009, 13.022], [6.647, 8.998, 13.551], [0.385, 10.318, 19.247], [3.444, 3.635, 16.559]]}, "run_times": ["melt and quench of 2 cells with the learned potential PET-MAD, 64 runs (169 atoms): 2,205 to 4,944 s each on 4 vCPUs (AMD EPYC, Intel Xeon).", "r²SCAN relaxation, 128 runs (169 atoms): 111 to 1,099 s each on 16 vCPUs (AMD EPYC, Intel Xeon).", "HSE06 single point, 4 runs (169 atoms): 455 to 618 s each on 16 vCPUs (AMD EPYC)."]}